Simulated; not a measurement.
{"material": "bilayer InOBr", "family": "bilayers of layered halides, oxides and other crystals", "design": {"layer": "InOBr"}, "joint": "bilayer InOBr", "method": "Two layers in vacuum, at 0 K, with their atoms and lattice relaxed in r²SCAN+rVV10 (PAW, 500 eV, and 700 eV for the lattice). They are also pressed up to 1.2 Å closer and relaxed again, and the lower minimum is kept. Stiffnesses are those between the layers' centres of mass, with each plane of atoms free to move as a whole, and that for shear is the mean of two directions. The parted layers keep the joint's lattice. Where a crystal has two unlike gaps that alternate, only one is calculated. Band gaps are found on a k-mesh, where any spin–orbit shift is r²SCAN's, and any shift to HSE06 is interpolated from a mesh that may be coarser. Energies and forces have no spin–orbit coupling or dipole correction. No other stacking, magnetic order or charge-density wave is sought.", "check_against_measurements": {"summary": "The gap was compared with those of 43 bulk crystals (Crystallography Open Database), 36 of them with halogens outermost. On the 40 that gave a value it was 0.02 Å too wide on average, and 0.11 Å off in a change between two of them, against 1.0 Å for predicting none. Only three had gaps under 2 Å, which came out about 0.16 Å too narrow, and without them the error is 0.09 Å against 0.46. All but one had at most 8 atoms in a layer's cell, as only half of the list does. The comparison leaves out hydroxides, which are unchecked, and five layers with pnictogens outermost that had been compared earlier, one of which was 1.1 Å wider than its bulk crystal. The stiffnesses were compared with 13 crystals' each, nearly all from a bulk crystal's elastic constants or vibrations, which needn't be a bilayer's. A change in the shear stiffness was off by a factor of 2.3, against 2.7 for predicting none, and one in the normal stiffness by a factor of 2.6, which is no better than predicting none. Without that same pnictogen the factors are 1.5 and 1.9. The work of separation is unchecked.", "properties": {"gap between the layers": {"bar": "met", "least_change_taken_as_resolved": "0.35 Å"}}, "failed": {"normal stiffness": "an error in a change of 0.96 in the logarithm, against a bar of 0.25 and 0.88 for predicting no change"}}, "start": "The layers began as they lie in a library's structure of the crystal, in space group 59, which a learned potential had relaxed. Their gap began at 3.03 Å. Once relaxed, they were pressed 1.2 Å closer and relaxed again, which led to the same energy, within 0.002 J/m².", "spins": "The calculation has no spin polarisation.", "k_mesh": [15, 13], "values": {"normal_stiffness_GPa_per_nm": 36.4, "breathing_mode_per_cm": 20.8, "breathing_mode_share_of_rigid_motion": 1.0, "shear_stiffness_GPa_per_nm": 14.8, "shear_modes_per_cm": [12.1, 14.1], "gap_between_outermost_nuclei_angstrom": 2.781, "nearest_atoms": "Br–Br", "nearest_distance_angstrom": 3.89, "work_of_separation_J_per_m2": 0.221, "rigid_pull_angstrom_and_J_per_m2": [[-0.3505, 0.0324], [-0.1705, 0.0066], [0.0095, 0.0], [0.1895, 0.006], [0.3695, 0.0193], [0.5495, 0.0365], [0.7295, 0.055], [0.9095, 0.0732], [1.0895, 0.0903]], "one_layer_as_it_lies_in_the_joint": {"method": "HSE06 plus r²SCAN's spin–orbit shift", "band_gap_eV": 3.7}, "bilayer": {"method": "HSE06 plus r²SCAN's spin–orbit shift", "band_gap_eV": 3.45}}, "structure_before_relaxing": {"lattice_angstrom": [[3.6975, 0.0, 0.0], [0.0, 4.1392, 0.0], [0.0, 0.0, 29.16]], "symbols": ["In", "In", "O", "Br", "O", "Br", "In", "In", "O", "Br", "O", "Br"], "positions_angstrom": [[1.849, 2.07, 9.099], [0.0, 0.0, 11.098], [1.849, 0.0, 9.771], [0.0, 2.07, 7.13], [0.0, 2.07, 10.426], [1.849, 0.0, 13.067], [1.849, 2.07, 18.062], [0.0, 0.0, 20.061], [1.849, 0.0, 18.734], [0.0, 2.07, 16.093], [0.0, 2.07, 19.389], [1.849, 0.0, 22.03]], "layer": [0, 0, 0, 0, 0, 0, 1, 1, 1, 1, 1, 1]}, "structure": {"lattice_angstrom": [[3.63, 0.0, 0.0], [0.0, 4.0536, 0.0], [0.0, 0.0, 29.16]], "symbols": ["In", "In", "O", "Br", "O", "Br", "In", "In", "O", "Br", "O", "Br"], "positions_angstrom": [[1.815, 2.027, 9.248], [0.0, 0.0, 11.232], [1.815, 0.0, 9.912], [0.0, 2.027, 7.295], [0.0, 2.027, 10.567], [1.815, 0.0, 13.185], [1.815, 2.027, 17.919], [0.0, 0.0, 19.903], [1.815, 0.0, 18.583], [0.0, 2.027, 15.966], [0.0, 2.027, 19.238], [1.815, 0.0, 21.856]], "layer": [0, 0, 0, 0, 0, 0, 1, 1, 1, 1, 1, 1]}, "run_times": ["r²SCAN+rVV10 relaxation of the lattice in the DFT code, 2 runs (12 atoms): 74 to 409 s each on 16 vCPUs (AMD EPYC, Intel Xeon).", "r²SCAN+rVV10 relaxation (12 atoms): 31 s on 16 vCPUs (Intel Xeon).", "r²SCAN+rVV10 relaxation, 2 runs (6 atoms): 23 s each on 4 vCPUs (AMD EPYC).", "r²SCAN+rVV10 single points, 7 runs (12 atoms): 51 to 320 s each on 16 vCPUs (AMD EPYC, Intel Xeon).", "r²SCAN+rVV10 band edges, 4 runs (6 to 12 atoms): 6 to 16 s each on 16 vCPUs (AMD EPYC, Intel Xeon).", "r²SCAN spin–orbit band edges, 2 runs (6 to 12 atoms): 22 to 144 s each on 16 vCPUs (AMD EPYC, Intel Xeon).", "HSE06 band edges, 2 runs (6 to 12 atoms): 40 to 258 s each on 16 vCPUs (AMD EPYC, Intel Xeon)."]}